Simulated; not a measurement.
{"formula": "CdIn2GeAs4", "space_group": "I-42m", "property": "point defect", "of": {"defect": "Cd on In's site"}, "method": {"name": "r²SCAN+rVV10 supercell at one k-point, searched from several starting structures in PBEsol, corrected for its size, and set against HSE06's band edges", "program": "VASP 6.6.1, with our DFT code for the band edges and the permittivity, and pydefect 0.10.1 for the correction", "known_error": "This sort of defect wasn't checked systematically, but donors' levels deeper than 0.1 eV were 0.4 eV from measured ones on average, and anion vacancies' 0.6 eV; formation energies were 0.5 eV off for Schottky and Frenkel pairs, nearly all in halides, and a like calculation of neutral oxygen vacancies was 0.8 eV off."}, "notes": ["Only the nearest neighbours are listed, so longer bonds may be left out."], "caution": "Some of these results are doubtful; see the notes after them.", "values": {"host_band_gap_eV": 0.47, "stable_charges": [0, -1], "transition_levels": [{"charges": "0/-1", "above_valence_band_eV": 0.02, "below_conduction_band_eV": 0.45, "kind": "shallow acceptor"}], "formation_energy_with_fermi_level_at_valence_band_top_eV": {"0": 0.63, "-1": 0.65}, "formation_energy_with_fermi_level_in_mid_gap_eV": 0.41, "growth_for_these_energies": {"favours_the_defect": "most", "chemical_potentials_from_elements_at_0_K_eV": {"Cd": -0.17, "In": -0.6}, "in_equilibrium_with": ["the phases into which the crystal would decompose, in its place", "solid CdGeAs₂ from the Materials Project", "solid CdAs from the Materials Project"]}, "opposite_growth": {"chemical_potentials_from_elements_at_0_K_eV": {"Cd": -0.31, "In": -0.61}, "in_equilibrium_with": ["the phases into which the crystal would decompose, in its place", "solid InAs from the Materials Project", "solid GeAs from the Materials Project"], "adds_to_formation_energy_eV": 0.13}}, "structure": {"cell": {"a": 6.024, "c": 11.69}, "sites": [["Cd", "2a", 0, 0, 0], ["In", "4d", 0, 0.5, 0.25], ["Ge", "2b", 0, 0, 0.5], ["As", "8i", 0.235, 0.235, 0.3811]], "relaxed_in": "r²SCAN+rVV10", "starting_structure": "a calculated one from the Alexandria database"}, "ground_state": {"method": "r²SCAN+rVV10", "program": "our DFT code", "energy_above_hull_meV_per_atom": 6, "magnetic_order": "none"}, "notes_on_the_results": {"notes": ["Charges from +1 to −1 were calculated, in a supercell of 48 atoms whose images lie 11.2 Å apart. There, at one mean-value k-point, away from Γ, VASP relaxed six defect structures with PBEsol, and then, with r²SCAN+rVV10, the best at each charge that the defect held. A relaxation stops, often at its first step in the second functional, once it is predicted to gain under 4 meV more in the first or 8 meV in the second, and that gain is counted. One that runs out of steps may have up to 50 meV left. The size correction (after Kumagai and Oba) uses a static permittivity of 15.4 to 15.5 by axis, from our DFT code's perturbation theory with r²SCAN. That functional gives this crystal a direct gap of only 0.16 eV, so the permittivity is a rough one, from a coarse k-mesh that avoids the points of high symmetry.", "Aligned by the mean electrostatic potential, HSE06's valence-band top lies 0.14 eV below r²SCAN+rVV10's, and its conduction-band bottom 0.18 eV above r²SCAN+rVV10's, whose gap is 0.14 eV with the supercell's settings. Unless it is said below, a deep level stays put while those edges move, so its depth changes by that edge's shift.", "The level (0/−1) is shallow: no deeper state of its hole was found by a search that began in PBEsol, and a hydrogen-like model with a calculated band mass of 0.37 free-electron masses binds it by roughly 0.021 eV.", "At a charge of −1, it has 4 As at 2.62 Å, where In had 4 As at 2.63 Å.", "These energies put the crystal 6 meV per atom above its competing phases of other formulas, which is within the functional's error, so it is taken as level with them, which narrows the chemical potentials' range or fixes them.", "The remaining notes are on the crystal's structure and ground state.", "In r²SCAN+rVV10, a gap as narrow as this crystal's is often half the real one, or less."]}, "run_times": {"this_property": ["Our DFT code, r²SCAN single point, 2 runs (8 atoms): 11 s (75 k-points) and 14 s (200 k-points) on 4 vCPUs (AMD EPYC).", "Our DFT code, r²SCAN single point with band energies, 5 runs (8 atoms, 5×5×5 k-mesh): from 8 s (bands at 4 k-points) to 22 s (bands at 70 k-points) on 4 vCPUs (AMD EPYC), summing to 64 s.", "Our DFT code, HSE06 single point (8 atoms, 75 k-points): 41 s on 16 vCPUs (AMD EPYC).", "Our DFT code, HSE06 single point with band energies (8 atoms, 75 k-points, bands at 3 k-points): 69 s on 16 vCPUs (AMD EPYC).", "Our DFT code, r²SCAN DFPT permittivity and Born charges with their ground state (8 atoms, 75 k-points): 11 min on 4 vCPUs (AMD EPYC).", "Our DFT code, r²SCAN DFPT Γ-point phonons with their ground state (8 atoms, 75 k-points): 10 min on 16 vCPUs (AMD EPYC).", "pydefect, finite-size charge corrections, 5 runs: 2 to 3 s each on 4 vCPUs (AMD EPYC), summing to 12 s.", "Its runs, timed or not, include those on the perfect crystal, and any on an element, but not those behind its hull of competing phases."]}}